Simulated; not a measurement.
{"material": "amorphous SiO₂/largely crystalline HfO₂ with an oxide layer of 75% Dy and 25% Ce", "family": "dipole layers between amorphous silica and largely crystalline hafnia", "design": {"dopant": "Ce", "codopant": "Dy", "share": 75}, "added_cations_1e14_per_cm2": {"Ce": 1.81, "Dy": 5.44}, "method": "Learned potentials made this structure. NEP89 quenched the two films, and PET-MAD relaxed them, and then, with every mass set to 25 u, melted the middle of the stack at 5000 K, held it at 3200 K for 4.5 ps, cooled it to 1400 K in 9 ps and then to 100 K, and relaxed it. r²SCAN in our DFT code at 500 eV (PAW, Γ point, dipole correction) then relaxed it for up to 12 steps, towards 0.12 eV/Å. Atoms tagged 0 stayed where the potentials put them, and those tagged 2 moved as one body. The undoped stacks' and crystalline oxides' values were calculated beforehand in our DFT code, with the same PAW files. A threshold shift is the vacuum step of a blank, which is the same stack with a layer of HfO₂, less this stack's. The learned potential is poor for open 4f shells, so it melted Y in place of Dy, and only the DFT relaxation tells the two apart. There Dy is trivalent, with its 4f electrons held in the core, so their levels are left out of the gap.", "check_against_measurements": "This method missed its check: for six elements, differences between mean shifts were 0.32 V off, where 0.25 was allowed and predicting no change gives 0.44. That supports a large change's direction, and not its size. The other quantities are unchecked. No measured shift was compared for Ce. Measured with Dy alone, in other stacks: about −0.25 V from a 1 nm cap, of which an unknown share reached the interface (Van Elshocht et al., Journal of Vacuum Science and Technology B 27, 209, 2009).", "limits": "There is no silicon channel, gate metal or fixed charge, and the layer was put at the interface by hand. The potentials have no explicit long-range electrostatics. PET-MAD's energies favour large dipoles more than r²SCAN's do, so it probably exaggerates differences between layers. The slab's free faces can set its gap. The melt's height is fixed by an assumed volume for each oxide, which the added thickness mostly repeats.", "note": "This is one small glass. Its step scatters from glass to glass by 0.6 to 1.2 V, depending on the layer, so only the mean of many is a prediction. A state's shares are as our DFT code divides it among the atoms, and another division would give other shares.", "caution": "Some of these results are doubtful; see the notes after them.", "zero_of_the_shifts": "The blank only adds HfO₂ to HfO₂, which should shift nothing, yet its vacuum step lies 0.26 ± 0.05 V from that of the stack with no layer, for an unknown cause. So the zero of these shifts is unsure by about that much, and those from the blank were mostly more negative than the measured ones.", "threshold_shift_of_all_cells_V": {"mean": -0.515, "standard_error": 0.065, "cells": 123, "mean_from_the_stack_with_no_layer": -0.246}, "r2SCAN": {"vacuum_step_hafnia_less_silica_eV": -2.044, "slab_gap_eV": 1.501, "highest_filled_state_shares": {"Si": 0.0, "O": 0.94, "Hf": 0.05, "Ce": 0.01, "Dy": 0.01}, "lowest_empty_state_shares": {"Si": 0.0, "O": 0.04, "Hf": 0.0, "Ce": 0.96, "Dy": 0.0}, "threshold_shift_V": 0.192, "largest_force_left_eV_per_angstrom": 0.095, "dopants": {"Ce": {"effective_coordination_number": 5.48, "oxygen_bond_angstrom": 2.238, "share_of_its_oxygens_on_Si": 0.33, "share_of_its_oxygens_on_Hf": 0.67}, "Dy": {"effective_coordination_number": 5.49, "oxygen_bond_angstrom": 2.267, "share_of_its_oxygens_on_Si": 0.38, "share_of_its_oxygens_on_Hf": 0.62}}, "Si_O_Si_bridges": 42, "oxygens_on_one_Si": 12, "O_O_bonds": 0}, "structure_from_the_learned_potentials": {"cell_angstrom": [10.5, 10.5, 29.0], "elements": "Si Si Si O O O O O Si O O O O O O O O O Si O Si O O O Si O O O O O Si O Si O O Si Si O Si Si Si O O O Si O O O Si O O Si O Si Si O O O O O O O O Si O O O Si Si O Si Si Hf O O Hf Hf O Hf O O O O O O Hf O Hf O Hf Hf O O Hf Hf O O O O Hf O O Hf O O O O Hf Hf Hf O Hf O O O O O Hf O O O O O Hf O Hf Hf O Hf O O O Hf O Hf O O O O O Hf O O O O Ce Dy Dy O Dy O O Dy O O O Ce O O O O O O Dy Dy", "tags": "101000110010010110110100101010110101100011110110011011010001100101011000122122212221121222221212122211121121112211112121112121221111222221211121111111111111111111111", "positions_angstrom": [[5.025, 8.163, 12.988], [5.356, 6.507, 5.72], [5.431, 1.728, 9.068], [4.18, 5.397, 5.559], [1.628, 4.806, 5.487], [1.114, 8.47, 7.654], [4.484, 2.68, 10.008], [7.328, 5.505, 11.132], [8.049, 5.33, 5.932], [6.78, 2.412, 8.384], [5.746, 0.39, 9.892], [6.089, 2.103, 5.868], [2.906, 4.525, 7.783], [4.845, 9.324, 11.863], [0.042, 10.028, 5.855], [2.722, 3.616, 19.985], [5.159, 6.77, 12.154], [6.75, 5.894, 5.126], [3.236, 5.558, 9.05], [3.385, 1.439, 12.042], [1.043, 8.726, 6.062], [5.516, 8.2, 9.572], [2.514, 9.02, 5.502], [9.442, 9.755, 8.188], [0.675, 0.947, 9.401], [4.476, 9.098, 7.406], [3.114, 8.488, 16.589], [7.927, 3.803, 6.44], [1.469, 9.188, 14.525], [8.487, 1.21, 6.637], [8.799, 4.74, 10.926], [10.009, 1.424, 10.425], [0.017, 8.71, 8.812], [10.281, 5.255, 11.471], [3.513, 2.834, 5.846], [5.896, 9.434, 10.579], [5.773, 3.969, 13.836], [0.571, 7.324, 5.401], [4.574, 1.642, 6.219], [4.758, 7.742, 8.24], [9.728, 2.001, 11.934], [0.804, 9.811, 9.765], [3.814, 10.452, 14.958], [2.338, 3.728, 11.485], [0.358, 5.767, 5.84], [8.756, 3.278, 11.577], [3.746, 7.93, 14.023], [5.62, 6.753, 7.302], [9.351, 6.058, 8.366], [1.944, 5.679, 10.02], [8.962, 4.828, 9.318], [4.083, 9.208, 5.825], [4.669, 5.394, 9.936], [1.426, 5.141, 11.465], [9.804, 0.37, 7.059], [9.76, 7.367, 9.268], [4.896, 7.964, 5.101], [0.142, 5.61, 7.461], [4.504, 1.344, 7.824], [6.554, 1.882, 16.264], [5.354, 4.255, 12.252], [0.369, 1.413, 7.764], [4.37, 0.25, 5.401], [5.672, 5.497, 11.266], [9.456, 5.36, 5.105], [1.848, 5.967, 12.786], [3.315, 7.041, 8.406], [2.966, 9.052, 15.064], [3.072, 2.411, 10.787], [8.207, 6.273, 7.252], [3.06, 4.377, 6.16], [7.349, 2.369, 6.848], [2.897, 2.306, 18.525], [9.869, 5.114, 23.843], [6.372, 7.921, 23.899], [7.945, 10.172, 19.813], [1.122, 9.072, 23.468], [9.871, 10.364, 23.844], [8.12, 3.822, 23.472], [4.524, 3.363, 18.005], [1.121, 7.602, 22.077], [1.119, 5.078, 21.885], [2.869, 5.114, 23.839], [9.676, 5.363, 15.248], [8.931, 7.628, 13.619], [2.871, 1.239, 22.369], [1.269, 3.473, 17.885], [8.123, 9.071, 23.472], [6.368, 2.672, 23.9], [6.37, 1.235, 22.374], [1.12, 3.822, 23.467], [8.118, 2.351, 22.086], [6.417, 3.667, 19.836], [2.871, 6.488, 22.369], [8.112, 4.754, 19.709], [4.629, 10.328, 21.886], [4.659, 0.79, 18.084], [2.872, 7.924, 23.894], [4.626, 5.079, 21.887], [4.621, 3.822, 23.469], [6.122, 9.016, 19.65], [4.587, 6.674, 18.255], [2.668, 7.434, 18.252], [8.121, 7.601, 22.083], [0.802, 8.519, 18.71], [1.908, 6.068, 15.636], [8.12, 5.075, 21.889], [0.68, 4.515, 16.104], [9.786, 7.272, 18.145], [1.278, 10.139, 19.733], [4.623, 7.603, 22.081], [9.868, 1.236, 22.372], [2.643, 6.273, 20.107], [9.9, 3.585, 19.879], [3.101, 8.985, 19.519], [6.515, 6.231, 20.235], [8.12, 10.326, 21.889], [6.325, 2.298, 18.262], [6.37, 5.112, 23.846], [9.88, 0.524, 20.118], [9.598, 7.744, 16.296], [8.098, 3.402, 18.055], [1.119, 10.328, 21.885], [8.167, 1.908, 14.969], [9.874, 7.924, 23.895], [4.615, 10.275, 19.803], [4.624, 9.072, 23.47], [1.118, 2.351, 22.078], [1.059, 4.836, 19.754], [7.172, 3.225, 13.926], [6.324, 1.028, 20.219], [8.015, 6.052, 18.044], [6.372, 6.486, 22.373], [4.621, 2.353, 22.08], [9.87, 6.487, 22.371], [6.371, 10.362, 23.848], [2.872, 10.365, 23.838], [4.374, 3.263, 14.312], [2.869, 2.674, 23.893], [8.445, 8.459, 19.033], [6.508, 7.411, 18.5], [2.91, 0.997, 20.229], [9.871, 2.674, 23.896], [9.862, 6.161, 20.162], [0.98, 5.99, 18.008], [9.812, 2.094, 18.17], [7.699, 6.805, 15.217], [3.389, 5.396, 14.273], [7.731, 10.49, 14.979], [4.592, 4.918, 19.68], [7.375, 9.242, 11.101], [6.552, 8.203, 16.684], [8.129, 9.496, 13.033], [0.627, 2.117, 12.753], [9.82, 2.523, 16.002], [1.349, 0.876, 18.193], [2.504, 1.825, 13.852], [6.274, 8.51, 13.951], [1.88, 3.594, 14.835], [2.052, 1.711, 9.747], [7.934, 0.774, 18.191], [5.813, 5.414, 14.625], [8.822, 1.135, 12.975], [5.858, 10.184, 15.955], [0.365, 7.267, 14.428]]}, "structure_after_r2SCAN": {"cell_angstrom": [10.5, 10.5, 29.0], "elements": "Si Si Si O O O O O Si O O O O O O O O O Si O Si O O O Si O O O O O Si O Si O O Si Si O Si Si Si O O O Si O O O Si O O Si O Si Si O O O O O O O O Si O O O Si Si O Si Si Hf O O Hf Hf O Hf O O O O O O Hf O Hf O Hf Hf O O Hf Hf O O O O Hf O O Hf O O O O Hf Hf Hf O Hf O O O O O Hf O O O O O Hf O Hf Hf O Hf O O O Hf O Hf O O O O O Hf O O O O Ce Dy Dy O Dy O O Dy O O O Ce O O O O O O Dy Dy", "tags": "101000110010010110110100101010110101100011110110011011010001100101011000122122212221121222221212122211121121112211112121112121221111222221211121111111111111111111111", "positions_angstrom": [[4.995, 7.96, 12.862], [5.356, 6.507, 5.72], [5.442, 1.704, 9.06], [4.18, 5.397, 5.559], [1.628, 4.806, 5.487], [1.114, 8.47, 7.654], [4.478, 2.642, 9.985], [7.406, 5.445, 11.1], [8.049, 5.33, 5.932], [6.78, 2.412, 8.384], [5.74, 0.37, 9.9], [6.089, 2.103, 5.868], [2.906, 4.525, 7.783], [4.817, 9.206, 11.832], [0.042, 10.028, 5.855], [2.343, 2.87, 19.767], [5.194, 6.633, 11.978], [6.75, 5.894, 5.126], [3.298, 5.54, 9.025], [3.368, 1.237, 11.922], [1.043, 8.726, 6.062], [5.531, 8.184, 9.555], [2.514, 9.02, 5.502], [9.442, 9.755, 8.188], [0.672, 0.918, 9.374], [4.476, 9.098, 7.406], [2.992, 8.09, 16.427], [7.927, 3.803, 6.44], [1.337, 8.716, 14.388], [8.487, 1.21, 6.637], [8.882, 4.69, 10.924], [10.015, 1.404, 10.402], [0.017, 8.71, 8.812], [10.373, 5.196, 11.475], [3.513, 2.834, 5.846], [5.881, 9.406, 10.569], [5.655, 3.776, 13.579], [0.571, 7.324, 5.401], [4.574, 1.642, 6.219], [4.758, 7.742, 8.24], [9.698, 1.895, 11.926], [0.797, 9.788, 9.781], [3.641, 10.133, 14.826], [2.304, 3.538, 11.472], [0.358, 5.767, 5.84], [8.819, 3.244, 11.618], [3.747, 7.664, 13.912], [5.62, 6.753, 7.302], [9.351, 6.058, 8.366], [2.113, 5.628, 10.132], [9.04, 4.799, 9.318], [4.083, 9.208, 5.825], [4.795, 5.328, 9.755], [1.512, 4.993, 11.497], [9.804, 0.37, 7.059], [9.758, 7.366, 9.271], [4.896, 7.964, 5.101], [0.142, 5.61, 7.461], [4.504, 1.344, 7.824], [6.204, 1.414, 15.971], [5.422, 4.084, 11.999], [0.369, 1.413, 7.764], [4.37, 0.25, 5.401], [5.746, 5.385, 11.109], [9.456, 5.36, 5.105], [1.894, 5.674, 12.917], [3.315, 7.041, 8.406], [2.839, 8.703, 14.925], [3.079, 2.288, 10.725], [8.207, 6.273, 7.252], [3.06, 4.377, 6.16], [7.349, 2.369, 6.848], [2.506, 1.583, 18.288], [9.431, 4.357, 23.549], [5.935, 7.164, 23.605], [7.502, 9.462, 19.508], [0.685, 8.315, 23.174], [9.433, 9.607, 23.55], [7.682, 3.064, 23.178], [4.086, 2.694, 17.723], [0.683, 6.845, 21.783], [0.682, 4.32, 21.591], [2.432, 4.357, 23.545], [9.588, 4.899, 14.916], [8.878, 7.273, 13.39], [2.433, 0.481, 22.075], [0.887, 2.724, 17.702], [7.685, 8.314, 23.178], [5.93, 1.914, 23.606], [5.932, 0.478, 22.08], [0.683, 3.065, 23.173], [7.681, 1.593, 21.792], [5.994, 2.966, 19.545], [2.434, 5.731, 22.075], [7.703, 4.048, 19.428], [4.192, 9.57, 21.592], [4.283, 0.146, 17.837], [2.434, 7.167, 23.6], [4.188, 4.321, 21.593], [4.184, 3.065, 23.176], [5.692, 8.298, 19.293], [4.196, 5.932, 17.853], [2.266, 6.71, 17.773], [7.684, 6.844, 21.789], [0.444, 7.748, 18.388], [1.766, 5.777, 15.872], [7.682, 4.318, 21.595], [0.366, 3.943, 15.982], [9.356, 6.574, 17.921], [0.898, 9.365, 19.428], [4.186, 6.845, 21.787], [9.431, 0.479, 22.078], [2.211, 5.534, 19.715], [9.488, 2.839, 19.634], [2.7, 8.266, 19.185], [6.08, 5.518, 19.923], [7.682, 9.568, 21.596], [5.898, 1.629, 17.991], [5.932, 4.355, 23.552], [9.45, -0.207, 19.791], [9.308, 7.196, 16.097], [7.732, 2.67, 17.825], [0.682, 9.57, 21.591], [7.917, 1.61, 14.804], [9.436, 7.166, 23.601], [4.188, 9.539, 19.499], [4.187, 8.315, 23.176], [0.681, 1.594, 21.784], [0.665, 4.079, 19.496], [7.027, 3.026, 13.808], [5.908, 0.303, 19.953], [7.624, 5.337, 17.745], [5.934, 5.728, 22.079], [4.184, 1.595, 21.786], [9.432, 5.73, 22.077], [5.934, 9.605, 23.554], [2.434, 9.607, 23.544], [4.25, 3.075, 14.017], [2.431, 1.917, 23.599], [8.035, 7.72, 18.845], [6.094, 6.689, 18.168], [2.481, 0.25, 19.952], [9.434, 1.916, 23.603], [9.428, 5.43, 19.913], [0.378, 5.156, 17.748], [9.442, 1.37, 17.956], [7.555, 6.43, 14.911], [3.317, 5.13, 14.498], [7.72, 10.147, 14.872], [4.16, 4.234, 19.374], [7.362, 9.208, 11.077], [6.34, 7.613, 16.438], [8.229, 9.24, 12.949], [0.585, 1.918, 12.781], [9.566, 2.175, 15.824], [0.939, 0.14, 17.918], [2.522, 1.576, 13.755], [6.278, 8.269, 13.808], [1.896, 3.298, 14.929], [2.074, 1.639, 9.657], [7.442, 0.029, 17.849], [5.641, 5.177, 14.437], [8.73, 0.986, 12.877], [5.8, 9.654, 15.747], [0.232, 6.799, 14.286]]}, "notes_on_the_results": {"known_limit": "Where our DFT code holds a lanthanide's 4f shell in the core, it uses pslibrary's PAW files with an added f projector. That projector was set by agreement with VASP, so a repeat in VASP isn't wholly independent. "}, "run_times": ["melt and quench of 2 cells with the learned potential PET-MAD, 64 runs (165 atoms): 2,135 to 6,013 s each on 4 vCPUs (AMD EPYC, Intel Xeon).", "r²SCAN relaxation in our DFT code, 128 runs (165 atoms): 300 to 4,334 s each on 16 vCPUs (AMD EPYC, Intel Xeon).", "HSE06 single point in our DFT code, 4 runs (165 atoms): 596 to 1,143 s each on 16 vCPUs (AMD EPYC, Intel Xeon)."]}